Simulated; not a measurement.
{"property": "XPS core-level shifts at a defect", "host": "Hf₀.₅Zr₀.₅O₂ in hafnia's polar orthorhombic form, with Hf and Zr in alternate (001) planes", "formula": "HfZrO4", "space_group": "Pc", "defect": "Al on a site of Hf next to a vacancy of O", "symbol": "Al_Hf–v_O(-1)", "charge": -1, "series": ["Core-level shifts of Al in Hf₀.₅Zr₀.₅O₂ in hafnia's polar orthorhombic form, with Hf and Zr in alternate (001) planes", "Core-level shifts of the host's atoms around a guest on a site of Hf next to a vacancy of O in Hf₀.₅Zr₀.₅O₂ in hafnia's polar orthorhombic form, with Hf and Zr in alternate (001) planes"], "method": "Every value is calculated by DFT, and not measured, in the plane-wave PAW program VASP 6.6.1. The cell has 144 sites, on a lattice from r²SCAN in our DFT code, with one mean-value k-point, a cutoff of 410 eV and the PAW files Al_GW, Hf_sv_GW, O and Zr_sv. The start is the lowest state of this charge in an earlier search of many sites, shapes and spins, in r²SCAN and HSE06. Its relaxation is in the meta-GGA r²SCAN, as a closed shell. That state's bonds, charges and core levels are used to choose at most three atoms, within 5.5 Å of the defect. On that structure, r²SCAN, the screened hybrid HSE06 and the GGA PBEsol give each one's binding energy as the difference of two total energies (ΔSCF), without and with a whole core hole. Its electron leaves the cell, the valence electrons relax, and the atoms and the other core electrons are held. The hole has no spin, and there is no spin–orbit coupling. Such an energy holds a constant of the PAW file, so only its shift is given, from a reference in the same supercell. Our own code aligns each cell with the perfect one by its far atoms' core levels, and takes out the potential of a charged defect's images, as Kumagai and Oba's point charges (Phys. Rev. B 89, 195205) in the crystal's calculated static permittivity. Bader charges are from critic2, with the smooth valence density summed in the whole density's basins, so they can differ from all-electron ones. The warm-ups start from neutral atoms' density, which in a charged cell draws a harmless warning from VASP's mixer (BRMIX).", "definitions": "A positive shift is to a higher binding energy. It's that between two peaks of one sample, with one Fermi level, in the limit of few defects. A defect that moves the Fermi level also moves all the peaks together, which isn't counted. A charged defect's own potential is counted, with no screening by free carriers or by a nearby defect of the other sign. The initial-state part is from the Kohn–Sham core level in the ground state, and the screening part is the rest, which is negative where the electrons screen the hole better than at the reference. The final state is the one that an SCF with a closed shell reached, and there are no satellites, widths or intensities. Few atoms lie beside a dilute defect, so a shift doesn't show that its peak could be seen. A small v is a vacancy.", "lab_check": "This method missed its lab check, whose mark was a mean miss of 25%. On 36 shifts of a host's atom with one or two known bonds changed, r²SCAN's mean miss was 0.63 eV, or 56% of the measured shifts' mean size (59% in HSE06 and 52% in PBEsol). Of the 34 that were measured at 0.3 eV or more, it gave 33 the right sign and 1 almost no shift, but it gave the smaller shift of Si–H in silicon the wrong sign. All are lines of O, C, Si, Ge or As, so no metal's line was checked, and none was measured at a lone defect in a bulk crystal. They are of the same bond at a surface, at an interface or in a film, where its strain, screening and charge differ. Our shift was too large in 13 of the 14 where our defect was charged (mostly O–H), and too small in 15 of the 22 where it was neutral. On 6 shifts between two forms of a guest, mostly in heavily doped or implanted samples, r²SCAN's mean miss was 2.55 eV (89%), with every sign right. Most of that miss is from two shifts in SiO₂ between forms of opposite charge, which it made about 2.5 times too large.", "known_error": "In our tests in r²SCAN, a cell about twice as large moved 35 shifts at 16 charged defects by a mean 0.02 eV (1.5% of their mean size) and at most 0.08, and 12 shifts at 6 neutral ones by a mean 0.04 eV (6%) and at most 0.15, at a deep defect in silicon. A cutoff of 600 eV with harder PAW files for the light elements moved 20 shifts by a mean 0.01 eV (0.7%). Like atoms' core levels in the perfect cells differ by up to 0.04 eV, and mostly by under 0.01, so a shift of under 0.1 eV means little. Searching 61 defects again, with three times the random moves, found a lower state at 7 of their 183 stable charges (4%).", "notes": ["Any electrons in the empty site are counted in its neighbours' Bader charges, and can be shared out unevenly among like atoms, so only their sum is reliable.", "In our tests on a few gas molecules, the frozen core of this PAW file for Al put two Al 2p shifts a mean 0.15 eV (12%) off all-electron ΔSCF's in PySCF.", "In our tests on a few gas molecules, this PAW file for Hf, with its frozen core, made Hf 4f shifts from the HfO₂ molecule's line about 0.3 eV (19%) larger than all-electron ΔSCF's in PySCF."], "lines": [{"line": "Al 2p", "atom": "Al1", "which": "the defect's own Al", "neighbours_in_r²SCAN": "6 O at 1.90 to 2.15 Å", "Bader_charge_in_r²SCAN_e": 2.52, "against": "the line of Al_Hf(-1) in the same crystal", "shift_eV": {"r²SCAN": -0.29, "HSE06": -0.31, "PBEsol": -0.28}, "agreement_between_methods": "The three methods agree on the sign. They span 0.03 eV, or 10% of their mean size.", "parts_in_r²SCAN_eV": {"initial_state": -0.31, "screening": 0.02}, "alignment_and_images_included_in_r²SCAN_eV": -0.04, "reference_sites_in_r²SCAN": [{"neighbours": "6 O at 1.89 to 2.12 Å", "Bader_charge_e": 2.52}]}, {"line": "O 1s", "atom": "O4", "which": "the O whose bonds the defect changes most, or one of several such, which is on or near a site of its own, 1.9 Å from the nearest part of the defect", "neighbours_in_r²SCAN": "1 Al at 1.93 Å, 2 Zr at 2.06 to 2.26 Å and 1 Hf at 2.57 Å", "Bader_charge_in_r²SCAN_e": -1.44, "against": "the line of O on the same kind of site in the perfect crystal", "shift_eV": {"r²SCAN": -0.52, "HSE06": -0.58, "PBEsol": -0.51}, "shift_from_the_mean_line_of_all_its_sites_eV": {"r²SCAN": -0.3, "HSE06": -0.34, "PBEsol": -0.28}, "agreement_between_methods": "The three methods agree on the sign. They span 0.07 eV, or 13% of their mean size.", "parts_in_r²SCAN_eV": {"initial_state": -0.49, "screening": -0.03}, "alignment_and_images_included_in_r²SCAN_eV": -0.26, "reference_sites_in_r²SCAN": [{"share": 0.25, "neighbours": "2 Hf at 2.12 to 2.24 Å and 2 Zr at 2.15 to 2.26 Å", "Bader_charge_e": -1.34, "shift_from_the_mean_eV": 0.21}, {"is_this_atom's": true, "share": 0.25, "neighbours": "2 Hf at 2.13 to 2.25 Å and 2 Zr at 2.13 to 2.26 Å", "Bader_charge_e": -1.34, "shift_from_the_mean_eV": 0.23}, {"share": 0.25, "neighbours": "2 Hf at 2.04 to 2.13 Å and 1 Zr at 2.17 Å", "Bader_charge_e": -1.32, "shift_from_the_mean_eV": -0.22}, {"share": 0.25, "neighbours": "2 Zr at 2.04 to 2.16 Å and 1 Hf at 2.13 Å", "Bader_charge_e": -1.32, "shift_from_the_mean_eV": -0.22}]}, {"line": "Hf 4f", "atom": "Hf8", "which": "the Hf whose bonds the defect changes most, or one of several such, which is on or near a site of its own, 2.1 Å from the nearest part of the defect", "neighbours_in_r²SCAN": "6 O at 2.05 to 2.23 Å", "Bader_charge_in_r²SCAN_e": 2.15, "against": "the line of Hf in the perfect crystal", "shift_eV": {"r²SCAN": -1.16, "HSE06": -1.23, "PBEsol": -0.99}, "agreement_between_methods": "The three methods agree on the sign. They span 0.24 eV, or 21% of their mean size.", "parts_in_r²SCAN_eV": {"initial_state": -0.69, "screening": -0.47}, "alignment_and_images_included_in_r²SCAN_eV": -0.26, "reference_sites_in_r²SCAN": [{"neighbours": "7 O at 2.04 to 2.25 Å", "Bader_charge_e": 2.66}]}], "structure_in_r²SCAN": {"shape": "One Al lies on a 7-fold site of Hf, with 6 O at 1.90 to 2.15 Å. A 4-fold site of O is empty, 2.49 Å from the Al. The empty site of O is of kind 2 of 4, which has 2 Hf at 2.13 to 2.25 Å and 2 Zr at 2.13 to 2.26 Å in the perfect crystal.", "largest_force_eV_per_Å": 0.03, "triplet_above_the_closed_shell_at_this_structure_and_k_point_eV": 1.08, "nearest_and_most_shifted_atoms": {"columns": "atom, x, y and z (Å from the defect's middle), Bader charge (e), and initial-state shift (eV; Al 2p, Hf 4f, O 1s and Zr 3d) from its own site in the perfect crystal, or for one of the defect's own atoms from its reference", "rows": ["Al1 0.865 0.566 0.691 +2.52 -0.31", "O2 1.234 1.422 2.342 -1.41 -0.30", "O3 -0.170 1.922 -0.144 -1.44 -0.31", "O4 1.468 -0.694 -0.647 -1.44 -0.49", "O5 2.422 1.477 -0.102 -1.39 -0.37", "O6 -0.585 -0.482 1.571 -1.44 -0.35", "Zr7 -2.204 0.365 -1.958 +2.29 -0.63", "Hf8 -1.937 -1.886 0.481 +2.15 -0.69", "O9 2.000 -0.888 1.801 -1.37 -0.26", "Zr10 0.363 -1.910 -1.883 +2.39 -0.83", "O11 -0.647 -0.532 -3.174 -1.36 -0.01", "O12 -0.217 -2.939 -0.133 -1.33 -0.07", "O13 -3.524 -0.940 -0.680 -1.35 -0.08", "O14 -2.797 1.391 -0.120 -1.33 -0.14", "Zr15 3.029 0.431 3.098 +2.66 -0.16", "O16 -1.380 -2.991 -2.787 -1.32 -0.23"]}, "references": {"Al_Hf(-1)": "One Al lies on a 7-fold site of Hf, with 6 O at 1.89 to 2.12 Å."}, "primitive_cell_Å": ["0.0000 5.0511 0.0000", "-0.0077 0.0000 5.0781", "5.2654 0.0000 -0.0080"], "supercell_matrix": [[-2, 1, -1], [1, -2, -1], [-1, -2, 1]], "nearest_image_Å": 12.5}, "run_times": ["r²SCAN relaxation in VASP, with core levels and a triplet's single point, 2 runs (143 to 144 atoms): 664 to 996 s each on 16 vCPUs (AMD EPYC).", "r²SCAN relaxation of the perfect cell in VASP, with core levels (144 atoms): 748 s on 16 vCPUs (AMD EPYC).", "r²SCAN single point in VASP, and its Bader charges in critic2, 3 runs (143 to 144 atoms): 202 to 247 s each on 16 vCPUs (AMD EPYC, Intel Xeon).", "r²SCAN single points without a core hole and with each, in VASP, from a semilocal warm-up, 4 runs (143 to 144 atoms): 366 to 1,071 s each on 16 vCPUs (AMD EPYC).", "HSE06 single point without a core hole, in VASP, from a semilocal warm-up, 3 runs (143 to 144 atoms): 1,048 to 1,790 s each on 16 vCPUs (AMD EPYC).", "HSE06 single point with a core hole, in VASP, from a semilocal warm-up, 9 runs (143 to 144 atoms): 953 to 1,494 s each on 16 vCPUs (AMD EPYC, Intel Xeon).", "PBEsol single points without a core hole and with each, in VASP, from a semilocal warm-up, 4 runs (143 to 144 atoms): 208 to 464 s each on 16 vCPUs (AMD EPYC, Intel Xeon).", "PBEsol single point without a core hole, in VASP, from a semilocal warm-up (144 atoms): 122 s on 16 vCPUs (AMD EPYC)."]}